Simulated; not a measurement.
{"formula": "CaSnF6", "space_group": "Fm-3m", "property": "Raman spectrum", "method": {"name": "harmonic modes at Γ, from force constants, Born charges and Raman tensors by perturbation theory in r²SCAN, with Placzek's formula for a powder's areas at 532 nm and 300 K, off resonance", "program": "The DFT code, with our own scripts for the modes, their symmetries and their areas", "known_error": "In our tests on 40 insulators, half of 110 measured Raman lines were met within 1.4%, and nine in ten within 7%; the line of largest area was the one that is measured strongest in 8 of 10 crystals (whose spectra we took from memory), and no efficiency was set against a measured one."}, "notes": ["Strongest means of largest area. Widths aren't calculated, and a narrow line may stand taller.", "Only a few kinds of bond are examined in naming a mode's motion, so it may also stretch others.", "The values leave out spin–orbit coupling.", "The remaining notes are on the crystal's structure and ground state.", "The gap of a halide in r²SCAN is typically 25 to 35% too narrow, by our tests."], "caution": "Some of these results are doubtful; see the notes after them.", "structure": {"cell": {"a": 8.427}, "sites": [["Ca", "4a", 0, 0, 0], ["Sn", "4b", 0.5, 0.5, 0.5], ["F", "24e", 0.2664, 0, 0]], "relaxed_in": "r²SCAN", "starting_structure": "a calculated one from the Materials Project"}, "values": {"lines_allowed_by_symmetry": 3, "strongest_line_cm-1": 629, "strongest_line_percent_of_area": 63, "strongest_line_efficiency_1e-9_per_cm_per_sr": 29, "total_efficiency_1e-9_per_cm_per_sr": 45, "lines": [{"frequency_cm-1": 232, "symmetry": "T2g", "area_percent_of_strongest": 22, "kinetic_energy_and_motion": "F 100%; bends SnF₆ groups"}, {"frequency_cm-1": 493, "symmetry": "Eg", "area_percent_of_strongest": 36, "kinetic_energy_and_motion": "F 100%; stretches Sn–F antisymmetrically"}, {"frequency_cm-1": 629, "symmetry": "A1g", "area_percent_of_strongest": 100, "kinetic_energy_and_motion": "F 100%; stretches Sn–F symmetrically"}], "optical_modes_by_where_symmetry_allows_them": {"Raman": "A1g + Eg + T2g", "infrared": "3T1u", "neither Raman nor infrared": "T1g + T2u"}, "mean_electronic_permittivity": 1.84}, "ground_state": {"method": "r²SCAN", "program": "dft", "energy_above_hull_meV_per_atom": 0, "magnetic_order": "none"}, "notes_on_the_results": {"notes": ["In the vibration at 629 cm⁻¹, with the largest move of an atom taken as 0.1 Å, the first-order changes of length include +0.10 Å for Sn–F (1.97 Å long) and −0.10 Å for Ca–F (2.25 Å long).", "The lowest frequency is too near zero to tell whether the crystal would distort, since for such a vibration a real one under 29 cm⁻¹ can't be told from an imaginary one.", "An imaginary mode, T1g at 23i cm⁻¹, isn't Raman-active, and so isn't among the lines.", "Its harmonic spectrum, by frozen waves, has a mode of 23i cm⁻¹ at Γ, so the crystal may distort at 0 K, and all of this is for the undistorted structure."]}, "run_times": {"this_property": ["r²SCAN DFPT Γ-point phonons, permittivity and Born charges with their ground state (8 atoms, 4×4×4 k-mesh, further k-points of its own for the field's response): 27 s on 4 vCPUs (AMD EPYC).", "r²SCAN DFPT Raman tensors and χ⁽²⁾ with their ground state (8 atoms, 3×3×3 k-mesh, further k-points of its own for the field's response): 7 s on 16 vCPUs (AMD EPYC).", "Together these used 3.7 vCPU-minutes."]}}